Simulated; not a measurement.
{"property": "binding of a point defect to a dislocation", "host": "GaAs", "host_structure": "zinc-blende", "dislocation": "perfect 60° dislocation", "burgers_vector": "1/2⟨110⟩, 4.01 Å long", "line": "⟨110⟩", "glide_plane": "{111}", "core": "Ga core", "form": "glide set, with a 5/7 ring and a single period (rings as seen along the line)", "defect": "Ni in place of Ga", "series": ["Substitutes for Ga, and its vacancy, at the perfect 60° dislocation (Ga core) in GaAs, by defect", "Ni in place of Ga at the dislocations of GaAs, by dislocation"], "definition": "The defect's energy in the perfect crystal less that at its best place found at the core, each over the same cell without it, so that a positive value means attraction. The defect is defined by the atoms added and removed, and may take any shape. The main value has the Fermi level at the middle of each method's own gap, and on each side the charge that HSE06 makes stable there, among those found. The cores' own bands keep their filling.", "cell": "A periodic cell of 576 atoms, 16.0 Å long along the line, has two straight dislocations of opposite sign. Each lies 20 Å from the nearest other, and the cell was strained to cancel its mean stress, except along the line. They were begun undissociated, and the cell is too small for widely split partials. The two cores are chemically unlike, and can carry opposite charges, which shifts each one's electrostatic potential. One dislocation takes the defect.", "method": "Plane-wave PAW DFT in our DFT code, at 0 K, with no vibrations or spin–orbit coupling. Every run has a cutoff of 330 eV (the middle of its fade, and below the program's default for many elements), with our DFT code's larger frozen core for As, and Gaussian smearing of 0.01 eV. r²SCAN relaxed the structures, at its own lattice. The values in HSE06 and a dielectric-dependent r²SCAN hybrid (8.6% exact exchange, which is 1/ε∞ in r²SCAN) are single points on those. Each supercell's energy follows our DFT code's search for lower electronic states, magnetic ones included. The reference is a perfect supercell of 576 atoms with the same length along the line. Forces are under 0.02 eV/Å, at the k-point (¼, ¼, ¼). Charged cells have Kumagai and Oba's correction, with r²SCAN's static permittivity (a mean of 13.7), and the two cells are aligned by the potential at the atoms farthest from the cores. A charge counts only where our own test finds its carriers bound to the defect, and not spread through the cell or along a core. A carrier that only a hybrid's own relaxation would trap is missed.", "search": "At the core the learned potential PET-OMat made 56 relaxations, from unlike sites and from random leaps. At each charge of the main search another learned potential relaxed 36 starts. DFT relaxed 24 structures: the lowest of those and some sites picked for their strain or bonding, and at other charges its own lowest and some with a bond opened. The perfect crystal was searched likewise, with 4 in DFT.", "known_errors": "This kind of calculation missed its small check against measurements. In Si, r²SCAN binds neutral O 44% and neutral B 90% more strongly than measured, and neutral Au 53% more weakly, though measurements average over sites. A weaker check of sites, mostly against images of nitride alloys, passed with 9 of 10: in eight cases in GaN, AlN and diamond (four from one experiment) r²SCAN puts the solute on the observed side of the core, as its size alone would, and in GaN it picks the dislocation that gathers more Al, but not the one that gathers more Mg. Binding energies in other hosts, and the charge levels, are unchecked. In 15 repeats, a cell with 1.8 times the atoms changed r²SCAN's binding by 0.025 eV (3%) on average, and by up to 0.08 eV (20%) for a charged dopant in GaAs. In 5, a longer line changed it by 0.016 eV (1%) on average. In 29 random cases, two searches from different seeds, one twice as wide and neither with exchanges of atoms, gave main values within 0.05 eV in 25. For a vacancy and an interstitial in SiC they differed by 0.6 and 0.7 eV (19 and 66%). In 6 cases the energy at some charge differed by over 0.1 eV, so the other charges and the levels are less sure. On 67 bindings in 14 semiconductors, r²SCAN in VASP differed by 0.024 eV (2%) on average, and at most by 0.18 eV (43%), for Cu in InP. That leaves out five in which VASP ended in another spin state, and those in which it gave no value. In 58 tests of r²SCAN, PBEsol and RPBE on small cells, these settings gave forces within 0.5% of those at 600 eV with the default cores.", "doubts": ["A charged defect's binding here includes the electrostatic potential of a charged line, which depends on the distance to the other core, and in a real crystal on its screening."], "charge": {"at_the_core": -1, "in_the_perfect_crystal": -1}, "binding_energy_eV": {"r²SCAN": 0.56, "HSE06": 0.59, "dielectric-dependent r²SCAN hybrid": 0.57}, "agreement": "All find attraction. They span 0.03 eV, or 5% of their mean size.", "by_charge": {"+1": {"r²SCAN at the core": "leaves holes in a band", "r²SCAN in the perfect crystal": "leaves holes in a band"}, "0": {"r²SCAN at the core": "3 As + 3 Ga at 2.37–2.79 Å, 1.0 μB", "r²SCAN in the perfect crystal": "4 As at 2.35 Å, 3.0 μB", "binding_eV": {"r²SCAN": 0.76, "HSE06": 1.15}}, "−1": {"r²SCAN at the core": "4 As at 2.34–2.42 Å, 2.0 μB", "r²SCAN in the perfect crystal": "4 As at 2.35–2.37 Å, 2.0 μB", "binding_eV": {"r²SCAN": 0.56, "HSE06": 0.59}}, "−2": {"r²SCAN at the core": "2 Ga + 3 As at 2.25–2.64 Å, 1.0 μB, but not stable while the clean core is neutral, so the core itself may hold these carriers", "r²SCAN in the perfect crystal": "4 As at 2.32–2.35 Å, 1.0 μB, and metastable, as freeing carriers to a band gains 0.08 eV"}, "−3": {"r²SCAN at the core": "2 Ga + 3 As at 2.21–2.53 Å, 0.0 μB, but not stable while the clean core is neutral, so the core itself may hold these carriers", "r²SCAN in the perfect crystal": "not calculated"}}, "charge_levels": {"about": "Transitions between the charges that count, in eV above the perfect crystal's valence edge, so with no shallow, hydrogen-like ones. HSE06 has only the charges that r²SCAN makes stable in or near its gap, at the core or in the crystal. The core's are given only within the window in which the clean core stays neutral, as judged by the clean array's bands and by opening or forming a bond to trap two carriers, with like trials of one.", "r²SCAN": {"crystal's_gap": 0.96, "in_the_perfect_crystal": {"0/−1": 0.29}, "window": [0.16, 0.72], "at_the_core": {"0/−1": 0.49}, "binding_eV_with_the_Fermi_level_at_the_window's_ends": [0.76, 0.56]}, "HSE06": {"crystal's_gap": 1.36, "in_the_perfect_crystal": {"0/−1": 0.11, "−1/−2": 1.26}, "window": [0.17, 1.08], "at_the_core": {"0/−1": 0.67}, "binding_eV_with_the_Fermi_level_at_the_window's_ends": [1.09, 0.61]}}, "by_place": {"about": "r²SCAN's binding at each unlike place that it relaxed, with the charge 0 there and in the perfect crystal. It leaves out 1 where the defect didn't hold that charge or the other dislocation changed, which may be lower.", "columns": ["x from the core's middle (Å)", "y", "the clean site's volume (% over the crystal's)", "nearest atoms", "binding (eV)"], "rows": [[0.4, 0.7, 16.6, "3 As + 3 Ga at 2.37–2.79 Å, with 1 μB, for 3 in the crystal", 0.76], [2.3, 0.8, -1.6, "3 As + 1 Ga at 2.28–2.32 Å, with 1 μB, for 3 in the crystal", 0.57], [-1.6, 3.8, -6.4, "4 As at 2.27–2.32 Å, with 1 μB, for 3 in the crystal", 0.54], [1.8, 3.9, -6.6, "4 As at 2.27–2.30 Å, with 1 μB, for 3 in the crystal", 0.27], [-9.5, -9.4, 0.2, "4 As at 2.35–2.36 Å", 0.03, "between the dislocations"]]}, "structures_in_r²SCAN": {"about": "Of the main states. Atoms are given in Å from the guest, with z along the line, and at the core y normal to {111}. The crystal's nearest neighbours are 2.45 Å apart. A Löwdin charge depends on its basis, and suits only a comparison of the two places.", "clean_core": {"period_ang": 4.01, "in_8.02_ang_of_line": {"rings_of_3_4_5_or_7_atoms": {"5": 2, "7": 6}, "atoms_without_their_four_usual_neighbours": {"Ga bonded to 2 As and 1 Ga": 2, "Ga bonded to 3 As and 1 Ga": 2}}, "shortest_and_longest_bonds_ang": {"Ga–As": [2.38, 2.65], "Ga–Ga": [2.42, 2.42]}, "least_and_greatest_bond_angle_deg": [93, 143]}, "at_the_core": {"ang_from_the_core's_middle": 3.3, "side": "the extra half-plane's (compressed)", "clean_site's_Voronoi_volume_percent_over_the_crystal's": -1.1, "clean_site's_neighbours": {"As": 4}, "electron's_potential_energy_at_the_clean_site_over_the_far_atoms'_eV": -0.21, "nearest_atoms": "4 As at 2.34–2.42 Å", "ang_off_its_site": 0.19, "host_atoms_that_moved_over_0.3_bonds": 0, "Lowdin_charge_e": 0.79, "moment_added_to_the_cell_muB": 2.0, "guest's_Hirshfeld_moment_muB": 1.2, "charge_correction_eV": 0.05, "atoms": ["Ni 0.00 0.00 0.00", "As -2.15 -0.91 -0.09", "As -0.58 2.24 -0.51", "As 1.03 -0.89 -1.95", "As 1.14 -1.01 1.89", "Ga 3.07 0.30 -1.78", "Ga 1.56 3.29 -0.71", "Ga -1.79 -3.37 0.15", "Ga 3.10 0.29 2.21", "Ga -0.06 -0.11 3.83", "Ga -1.67 3.14 1.48", "As 2.74 2.51 1.27", "Ga -3.48 -0.17 1.83", "Ga -3.47 -0.16 -2.08", "Ga -0.07 -0.09 -4.07", "Ga 1.80 -3.27 -1.74", "As -0.55 2.31 3.53", "Ga -1.70 3.19 -2.45"]}, "in_the_perfect_crystal": {"nearest_atoms": "4 As at 2.35–2.37 Å", "ang_off_its_site": 0.1, "host_atoms_that_moved_over_0.3_bonds": 0, "Lowdin_charge_e": 0.81, "moment_added_to_the_cell_muB": 2.0, "guest's_Hirshfeld_moment_muB": 1.25, "charge_correction_eV": 0.05, "atoms": ["Ni 0.00 0.00 0.00", "As 1.12 -0.80 1.90", "As -0.07 2.36 -0.14", "As -2.25 -0.73 -0.14", "As 1.03 -0.73 -2.01", "Ga 0.00 0.00 3.91", "Ga -1.17 3.26 1.85", "Ga 3.42 0.00 1.94", "Ga -3.47 0.01 1.85", "Ga 2.21 3.26 -0.10", "Ga 1.14 -3.23 1.94", "Ga -2.34 -3.18 -0.10", "Ga 3.36 0.01 -2.08", "Ga 1.11 -3.18 -2.08", "Ga -0.03 0.01 -4.07", "Ga -3.50 0.01 -2.08", "Ga -1.19 3.29 -2.08"]}}, "run_times": ["r²SCAN relaxation of the host alone in the dipole's cell, with a search for lower electronic states, in our DFT code (576 atoms): 45 s on one H200.", "a search of a defect's sites and shapes, with the learned potential PET-OMat, 2 runs (576 atoms): 169 to 231 s each on 16 vCPUs (AMD EPYC, Intel Xeon).", "r²SCAN relaxation of the defect in the dipole's cell, with a search for lower electronic states, in our DFT code, 24 runs (576 atoms): 89 to 175 s each on one H100.", "relaxations with a learned potential, and not DFT, 9 runs (576 atoms): 4 to 10 s each on one shared H100.", "r²SCAN relaxation of the host after the guest has left, in the dipole's cell, with a search for lower electronic states, in our DFT code, 2 runs (576 atoms): 53 to 57 s each on one H100.", "HSE06 single point of the defect in the dipole's cell, with a search for lower electronic states, in our DFT code, 4 runs (576 atoms): 172 to 327 s each on one H100.", "HSE06 single point of the host alone in the dipole's cell, with a search for lower electronic states, in our DFT code (576 atoms): 92 s on one H200.", "r²SCAN relaxation of carriers that the clean core traps, in the dipole's cell, with a search for lower electronic states, in our DFT code, 5 runs (576 atoms): 67 to 129 s each on one H100.", "r²SCAN relaxation of carriers that the clean core traps, in the dipole's cell, with a search for lower electronic states, in our DFT code (576 atoms): 73 s on one H200.", "dielectric-dependent r²SCAN hybrid single point of the defect in the dipole's cell, with a search for lower electronic states, in our DFT code (576 atoms): 379 s on one H100.", "dielectric-dependent r²SCAN hybrid single point of the host alone in the dipole's cell, with a search for lower electronic states, in our DFT code (576 atoms): 111 s on one H200.", "r²SCAN relaxation of the host alone in the perfect supercell, with a search for lower electronic states, in our DFT code (576 atoms): 41 s on one H100.", "r²SCAN relaxation of the defect in the perfect supercell, with a search for lower electronic states, in our DFT code, 4 runs (576 atoms): 97 to 126 s each on one H100.", "HSE06 single point of the defect in the perfect supercell, with a search for lower electronic states, in our DFT code, 3 runs (576 atoms): 352 to 444 s each on one H100.", "HSE06 single point of the host alone in the perfect supercell, with a search for lower electronic states, in our DFT code (576 atoms): 87 s on one H200.", "dielectric-dependent r²SCAN hybrid single point of the defect in the perfect supercell, with a search for lower electronic states, in our DFT code (576 atoms): 342 s on one H100.", "dielectric-dependent r²SCAN hybrid single point of the host alone in the perfect supercell, with a search for lower electronic states, in our DFT code (576 atoms): 114 s on one H200."]}